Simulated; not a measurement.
{"formula": "Ta2O5", "space_group": "Cm", "property": "orbital make-up of the electronic states", "method": {"name": "r²SCAN, with Löwdin's projections of the states", "program": "our DFT code", "known_error": "In our tests on 61 crystals, our DFT code and VASP agreed within 0.05 eV on a centre and 1 point on a share nine times in ten, but another choice of orbitals often changes a share by 10 to 60% of itself, and typically moves a centre by 0.1 eV, or by 0.3 for an early metal's d and 0.7 for a metal's p."}, "notes": ["Our DFT code projects the states on free atoms' orbitals, made orthogonal by Löwdin's method, and our own script averages over energy, so counts and shares are approximate.", "A shell's centre is the mean energy of the middle 80% of its filled states, over all its element's atoms, and its marks are the means around their 10% and 90% points. Its count includes its share of the bonds, so a formally empty shell has one too.", "What a shell has below the lowest energy that is counted, as in the 2s bands of N, O and F, is left out, so its count can be short.", "Energies are from the valence-band top, and states are counted down to −12 eV. A shell may have gaps between its marks, so its centre is a mean and needn't be a level. Weight in a distant band can pull a mark far out, and the centre too.", "The shares of the highest filled and the lowest empty state are means over any states that are degenerate with them. Those within 0.3 eV can differ, since a flatter band nearby can outweigh that state.", "The rest of the states lies in shells that aren't named, such as most elements' outer s, or in no orbital, as between the atoms. Most metals' empty p shells aren't projected on, so their neighbours' counts and shares take in part of that weight.", "These states are calculated without spin–orbit coupling, which would split Ta 5d.", "The remaining notes are on the crystal's structure and ground state.", "In a wide-gap oxide of Ti, V, Nb, Ta, Mo or W, the gap in r²SCAN is typically 0 to 15% below the measured edge of absorption, by our tests."], "caution": "The crystal's structure or ground state is in some doubt; see the notes after the results.", "structure": {"cell": {"a": 12.646, "b": 6.989, "c": 7.149, "beta": 121.84}, "sites": [["Ta", "2a", 0, 0, 0], ["Ta", "2a", 0.0483, 0, 0.5536], ["Ta", "2a", 0.4796, 0, 0.4523], ["Ta", "2a", 0.5438, 0, 0.0457], ["Ta", "4b", 0.2739, 0.2641, 0.0405], ["O", "2a", 0.0739, 0, 0.3191], ["O", "2a", 0.3158, 0, 0.161], ["O", "2a", 0.5091, 0, 0.7394], ["O", "2a", 0.5946, 0, 0.3662], ["O", "2a", 0.7285, 0, 0.1449], ["O", "2a", 0.8262, 0, 0.9456], ["O", "2a", 0.9562, 0, 0.7042], ["O", "4b", 0.1249, 0.208, 0.0603], ["O", "4b", 0.165, 0.1948, 0.737], ["O", "4b", 0.4239, 0.2005, 0.9943], ["O", "4b", 0.4255, 0.269, 0.3751]], "relaxed_in": "r²SCAN", "starting_structure": "a calculated one from the Materials Project"}, "values": {"filled_shells": {"Ta 5d": {"electrons_per_atom": 2.3, "centre_eV": -3.83, "lower_mark_eV": -5.7, "upper_mark_eV": -1.5}, "O 2p": {"electrons_per_atom": 4.9, "centre_eV": -2.53, "lower_mark_eV": -5.2, "upper_mark_eV": -0.5}}, "shares_within_0.3_eV_of_the_valence_band_top_percent": {"O 2p": 96, "Ta 5d": 2, "the rest": 1}, "shares_within_0.3_eV_of_the_conduction_band_bottom_percent": {"Ta 5d": 88, "O 2p": 8, "the rest": 4}, "shares_of_the_highest_filled_state_percent": {"O 2p": 97, "Ta 5d": 2, "the rest": 1}, "shares_of_the_lowest_empty_state_percent": {"Ta 5d": 89, "O 2p": 7, "the rest": 4}}, "ground_state": {"method": "r²SCAN", "program": "our DFT code", "energy_above_hull_meV_per_atom": 56, "magnetic_order": "none"}, "notes_on_the_results": {"notes": ["The remaining notes are on the crystal's structure and ground state.", "The crystal's relaxation began in space group P1 with 21 atoms in the primitive cell, and ended within 0.03 Å of the higher symmetry of space group Cm.", "The crystal lies 56 meV per atom above another structure of this formula, one built by analogy with a form of Nb₂O₅, in space group C2/c.", "Another structure of this formula, one from the Materials Project in space group C2/m, lies 42 meV per atom below the crystal."]}, "run_times": {"this_property": ["Our DFT code, r²SCAN single point with density of states (21 atoms, 100 k-points, 990-point k-mesh for the density of states): 2.6 min on 16 vCPUs (AMD EPYC)."]}}